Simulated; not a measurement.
{"formula": "CrB", "space_group": "Cmcm", "property": "relaxed structure and ground state", "method": {"name": "MS2", "program": "VASP 6.6.1", "in_general": "The crystal is relaxed with density functional theory in VASP, a plane-wave PAW code, using MS2, a meta-GGA functional, with spin. DFT starts from a learned potential's guess (PET-MAD or PET-OMat) where that lies near the starting structure, and from the starting structure too where the guess goes far. A few collinear magnetic orders are tried wherever a moment survives, and the relaxation keeps the starting symmetry unless such an order lowers it. All this is at 0 K, for perfectly ordered crystals, without zero-point energy, spin–orbit coupling, a Hubbard U or long-range dispersion forces. VASP gives the energies, forces and stresses, and our own optimiser moves the atoms and the cell, with the stress corrected for the finite cutoff. In our tests, runs on one structure settled in states up to 0.17 eV per atom apart, and volumes were up to 8% too small.", "caveats": ["In our tests on magnetic metals, MS2's runs in VASP on one structure settled in states up to 0.17 eV per atom apart."]}, "values": {"volume_Å3_per_atom": 8.23, "density_g_per_cm3": 6.34, "formation_energy_eV_per_atom": -0.36, "band_gap_eV": 0.0, "magnetic_order": "antiferromagnetic", "net_spin_moment_μB_per_formula_unit": 0.0, "largest_atomic_spin_moment_μB": 0.43}, "structure": {"cell": {"a": 2.906, "b": 7.804, "c": 2.903}, "sites": [["Cr", "4c", 0, 0.1465, 0.25], ["B", "4c", 0, 0.4362, 0.25]], "relaxed_in": "MS2", "starting_structure": "a measured one from the Crystallography Open Database", "before_relaxation": {"space_group": "Cmcm", "cell": {"a": 2.969, "b": 7.858, "c": 2.932}, "sites": [["Cr", "4c", 0, 0.1445, 0.25], ["B", "4c", 0, 0.435, 0.25]]}}, "measured": ["Measured at an unlisted temperature: a = 2.969 Å, b = 7.858 Å and c = 2.932 Å (Wyckoff, Crystal Structures, volume 1, 1963; COD 9008948). The relaxed volume is 3.8% smaller. In the measured cell, the relaxed fractional coordinates put every atom within 0.02 Å of its measured place."], "notes_on_the_results": {"notes": ["Relaxed CrB: space group Cmcm, 4 atoms in the primitive cell, 8.23 Å³ per atom, 6.34 g/cm³", "Neighbours: Cr has 7 B (4 at 2.15, 2 at 2.19 and 1 at 2.26 Å) and 10 Cr at 2.61 to 2.91 Å. B has 2 B at 1.76 Å (111° apart) and 7 Cr (4 at 2.15, 2 at 2.19 and 1 at 2.26 Å).", "Formation energy: −0.360 eV per atom, from antiferromagnetic bcc Cr (space group Im-3m) and α-rhombohedral B (space group R-3m).", "Magnetism: undecided, since the lowest states are too close to rank with confidence. The results here are for one of them, which is antiferromagnetic, with no net moment. Spins are opposed in half of the Cr–Cr pairs at 2.61 Å and in half at 2.71 Å. The spins form (001) layers 1.5 Å apart, two up and two down. The moments within atomic spheres, whose radii are about 0.4 of each atom's shortest bond and so grow with it, are Cr ±0.43 μB. DFT often gives a metal weak moments that the real one lacks, so these may not be real.", "This is the lowest state found from 16 collinear starts. On the structure relaxed from parallel spins, rougher runs with fewer k-points give the states these energies in meV per Cr, by the share of Cr–Cr pairs that are opposed: this order (half at 2.61 Å, all at 2.89 Å, none at 2.91 Å and none at 4.16 Å), −2.5; half at 2.61 Å, all at 2.89 Å, all at 2.91 Å and half at 4.16 Å, −1.7; all at 2.61 Å, none at 2.89 Å, none at 2.91 Å and all at 4.16 Å (0.2 μB on Cr), −0.8; no moments, 0. With each relaxed and with the full k-points, this state lies 2.5 meV per Cr below the state without moments.", "Band gap (MS2): none, so it is a metal. The density of states at the Fermi level, averaged over about 0.1 eV, is 0.54 per eV per atom."]}, "run_times": {"this_calculation": ["VASP, MS2 single point, 18 runs (light settings): from 40 s (4 atoms, 672 k-points) to 25 min (8 atoms, 384 k-points, spin-polarised) on 4 vCPUs, summing to 2.1 h.", "VASP, MS2 single point, 4 runs (8 atoms, spin-polarised): from 5.9 min (378 k-points, light settings) to 53 min (1,728 k-points) on 16 vCPUs (AMD EPYC), summing to 86 min.", "The learned potential PET-OMat, finite-difference Hessian to precondition DFT's relaxation, 11 runs: from 8 s to 12 s (both of those: 4 atoms) on 4 vCPUs, summing to 1.8 min.", "VASP, MS2 relaxation, 2 runs (4 atoms, 576 k-points): 3.5 min (3 steps) and 4.1 min (4 steps) on 4 vCPUs (AMD EPYC).", "VASP, MS2 relaxation, 7 runs: from 3.7 min (4 atoms, 3,234 k-points, 3 steps) to 49 min (8 atoms, 288 k-points, spin-polarised, 7 steps) on 16 vCPUs, summing to 3.1 h.", "VASP, MS2 relaxation, 3 runs (8 atoms, spin-polarised): from 38 min (1,728 k-points, 3 steps) to 2.0 h (700 k-points, 7 steps) on 32 vCPUs, summing to 3.5 h.", "VASP, MS2 single point with band energies (8 atoms, 1,728 k-points, bands at 451 k-points, spin-polarised): 17 min on 32 vCPUs (Intel Xeon).", "Together these used 202 vCPU-hours."]}}